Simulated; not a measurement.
{"formula": "SrPd2GaSn", "space_group": "P4/nmm", "property": "optical response and colour of a metal", "method": {"name": "r²SCAN", "program": "dft", "known_error": "In our tests on 21 metals, its reflectance near 633 nm missed the measured one by 4 percentage points in the median, but by 19 to 28 in copper, TiN and AuAl₂, and in an earlier test by 38 in VN."}, "notes": ["The spectrum is that of independent particles, without local fields or spin–orbit coupling. The free electrons' damping isn't calculated, but taken as 0.1 eV. The transitions between bands are smeared by 0.1 eV, and their lifetimes, which would smooth peaks and dips, are left out.", "A reflectance is a flat surface's at normal incidence, and the colour is that of its mirror reflection in daylight. They and ε are means over polarisations. The film is free-standing and has that mean ε, and the sunlight is AM1.5G. The sphere is far smaller than the wavelength, and a value for a range is a mean over photon energy.", "The lowest plasmon is taken as the first energy at which ε₁ rises through zero with an ε₂ under 2, or under 5 if that zero is sharp. The strongest peak of energy loss can lie far higher. Over 8 eV ε₁ often grazes zero, so the plasmon can be many eV wide, and another zero could have counted. Its energy hasn't been tested against measurement."], "structure": {"origin_choice": 2, "cell": {"a": 4.605, "c": 10.25}, "sites": [["Sr", "2c", 0.25, 0.25, 0.2528], ["Pd", "2a", 0.75, 0.25, 0], ["Pd", "2c", 0.25, 0.25, 0.6058], ["Ga", "2b", 0.75, 0.25, 0.5], ["Sn", "2c", 0.25, 0.25, 0.8673]], "relaxed_in": "r²SCAN", "starting_structure": "a calculated one from the Open Quantum Materials Database"}, "values": {"unscreened_plasma_energy_of_free_electrons_eV": 4.88, "least_unscreened_plasma_energy_over_polarisations_eV": 4.09, "polarisation_of_plasmon_and_onset": "across c", "lowest_plasmon_eV": 11.55, "interband_onset_eV": null, "reflectance_percent": {"450 nm": 48, "550 nm": 64, "633 nm": 69, "650 nm": 68}, "permittivity_at_633_nm": {"ε1": -11, "ε2": 11}, "interband_ε2": {"0.5 eV": 95, "0.75 eV": 47, "1 eV": 28, "1.25 eV": 19, "1.5 eV": 14, "2 eV": 10, "3 eV": 5.4, "5 eV": 5.8}, "plasmonic_quality_−ε1/ε2_at_633_nm": 0.95, "colour_CIELAB": {"L*": 85, "a*": -2, "b*": 15, "C*": 15}, "sunlight_absorbed_by_an_opaque_piece_percent": 31, "daylight_through_a_10_nm_film_percent": 42, "width_of_hyperbolic_range_eV": 0.0, "absorption_of_a_small_sphere_in_water_um2_per_um3": {"400 to 700 nm": 36, "700 to 1350 nm": 5.0}, "mean_interband_ε2_from_800_to_2500_nm": 35}, "ground_state": {"method": "r²SCAN", "program": "dft", "energy_above_hull_meV_per_atom": 38, "magnetic_order": "none"}, "notes_on_the_results": {"notes": ["The free electrons' plasma energy is 4.88 eV (5.2 across c and 4.1 along c). The plasmon is given for light polarised across c, where the crystal conducts best. That polarisation's ε₁ first rises through zero at 4.01 eV, but with an ε₂ of 4.5 that is too damped to count as a plasmon. With such a loss a zero counts only if its width is under a fifth of its energy, and this one's width is 2.05 eV. The lowest zero that is sharp, or has little loss, is the plasmon at 11.55 eV.", "Up to 8 eV, the mean ε₂ of the transitions between bands has a local peak of 5.9 at 4.8 eV. For light polarised across c, the ε₂ of the transitions between bands is already over 1 at 0.3 eV, the lowest energy that is looked at, so no onset is given. A clear window, in which it stays under 1 just above the plasmon, is looked for only where the plasmon lies under 5 eV.", "At 633 nm, depending on the polarisation, it reflects 67% across c and 74% along c, a contrast of 8 points by the unrounded values.", "Between 0.5 and 5 eV, a small sphere of it in water absorbs with its most prominent peak at 2.72 eV, where its cross-section for each volume is 62 μm² per μm³ and ε is −3.1 + 3.5i for the polarisation that absorbs most. The sphere's plasmon needs ε₁ near −3.5 and a small ε₂.", "From 5.91 eV to 7.22 eV, ε₁ is negative for one polarisation and positive for another, and that is the widest of several such stretches. But to count as hyperbolic it has to be larger in size than ε₂ in both, and no such range is 0.05 eV wide. Within that stretch it comes nearest at 6.42 eV, where ε is −0.60 + 3.8i across c and 0.58 + 3.6i along c."]}, "run_times": {"this_property": ["r²SCAN single point with independent-particle optics (10 atoms, 294 k-points, 147-point k-mesh for the optics, 170 bands, k·p interpolation between the k-points): 1.9 min on 4 vCPUs (AMD EPYC)."]}}